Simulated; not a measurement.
{"formula": "EuIr4In2Ge4", "space_group": "I-42m", "property": "band gap", "method": {"name": "HSE06, without phonons or spin–orbit coupling", "program": "dft", "known_error": "In our tests on three rock-salt chalcogenides of divalent europium, HSE06's gap was 1 to 1.5 eV narrower than the measured one, and we have no test on its other compounds."}, "notes": ["Whether the gap is direct is judged in the zone of the magnetic cell, which is twice as large as the crystal's primitive cell and folds its bands.", "HSE06 with spin–orbit coupling isn't set up here for magnets.", "Spin–orbit coupling, which is left out, may change this gap.", "The remaining notes are on the crystal's structure and ground state.", "r²SCAN puts Eu's filled 4f levels too high, which narrows the gap of a compound of divalent Eu or closes it, and its volume can be 5% too small.", "r²SCAN can choose the wrong magnetic order, or give one to a crystal that really has none."], "structure": {"cell": {"a": 6.941, "c": 8.714}, "sites": [["Eu", "2a", 0, 0, 0], ["Ir", "8i", 0.1592, 0.1592, 0.3978], ["In", "4c", 0, 0.5, 0], ["Ge", "8i", 0.1817, 0.1817, 0.694]], "relaxed_in": "r²SCAN", "starting_structure": "a calculated one from the Materials Project"}, "values": {"band_gap_eV": 0.34, "gap_type": "indirect", "least_direct_gap_eV": 0.81, "band_gap_with_spin_orbit_eV": null}, "measured": ["Measured: band gap 0.26 eV (optical)."], "ground_state": {"method": "r²SCAN", "program": "dft", "energy_above_hull_meV_per_atom": 0, "band_gap_eV": 0.09, "band_gap_with_spin_orbit_eV": 0.0, "magnetic_order": "antiferromagnetic"}, "run_times": {"this_property": ["HSE06 single point with band energies, 3 runs (22 atoms, 3×3×3 k-mesh, spin-polarised): from 69 s (bands at 8 k-points) to 3.4 min (bands at 18 k-points) on 32 vCPUs (AMD EPYC), summing to 7.7 min.", "PBEsol+U single point, 2 runs (22 atoms, 8 k-points, spin-polarised): 10 to 11 s each on 4 vCPUs (AMD EPYC).", "PBEsol+U search for the lowest filling of the orbitals (22 atoms, 8 k-points, spin-polarised, light settings): 43 s on 4 vCPUs (Intel Xeon).", "HSE06 single point with band energies (22 atoms, 3×3×3 k-mesh, bands at 8 k-points, spin-polarised): 7.3 min on 32 vCPUs (AMD EPYC).", "Together these used 8.1 vCPU-hours."]}}